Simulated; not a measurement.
{"formula": "Ca4Mg4Fe3H22", "space_group": "P-43m", "property": "elastic stiffness", "method": {"name": "r²SCAN, from the stresses under strains of about 1% with the atoms relaxed, at 0 K", "program": "dft", "known_error": "In our tests of r²SCAN on semiconductors and insulators without moments, the bulk modulus was typically 6% from the measured one (167 crystals), and the shear modulus 4%, mostly too high (57)."}, "notes": ["The constants are the independent ones, in Voigt's notation.", "The first three moduli are a polycrystal's, as Hill's means of Reuss's and Voigt's bounds, and they give the sound speeds and the Debye temperature. The hydrostatic bulk modulus is a single crystal's, in the limit of zero pressure. The minimum conductivity is Cahill's estimate of what vibrations alone would carry in the same solid fully disordered, at high temperature, and isn't the crystal's.", "An elastically stable crystal can still have unstable vibrations.", "The remaining notes are on the crystal's structure and ground state.", "The gap in r²SCAN is typically 20 to 30% too narrow, by our tests."], "structure": {"cell": {"a": 6.635}, "sites": [["Ca", "4e", 0.2075, 0.2075, 0.2075], ["Mg", "4e", 0.711, 0.711, 0.711], ["Fe", "3c", 0, 0.5, 0.5], ["H", "4e", 0.8712, 0.8712, 0.8712], ["H", "6g", 0.2363, 0.5, 0.5], ["H", "12h", 0.263, 0.5, 0]], "relaxed_in": "r²SCAN", "starting_structure": "a calculated one from the Materials Project"}, "values": {"bulk_modulus_GPa": 65.9, "shear_modulus_GPa": 47.8, "young_modulus_GPa": 116, "poisson_ratio": 0.21, "elastically_stable": true, "elastic_constants_GPa": {"C11": 126, "C12": 35.6, "C44": 49.6}, "density_g_per_cm3": 2.54, "hydrostatic_bulk_modulus_GPa": 65.9, "bulk_modulus_bounds_GPa": [65.9, 65.9], "shear_modulus_bounds_GPa": [47.8, 47.9], "universal_anisotropy_index": 0.01, "bulk_over_shear_modulus": 1.38, "young_moduli_along_x_y_z_GPa": [111, 111, 111], "linear_compressibilities_along_x_y_z_per_TPa": [5.06, 5.06, 5.06], "longitudinal_sound_speed_km_per_s": 7.14, "transverse_sound_speed_km_per_s": 4.34, "mean_sound_speed_km_per_s": 4.79, "debye_temperature_K": 690, "minimum_lattice_thermal_conductivity_W_per_m_K": 2.1}, "ground_state": {"method": "r²SCAN", "program": "dft", "energy_above_hull_meV_per_atom": 0, "magnetic_order": "none"}, "run_times": {"this_property": ["r²SCAN relaxation in a fixed cell for the elastic constants, 3 runs (33 atoms, 54 k-points): from 12 s (3 steps) to 24 s (5 steps) on 16 vCPUs (AMD EPYC), summing to 55 s."]}}